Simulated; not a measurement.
{"formula": "Zn3As2", "space_group": "P4_2/nmc", "property": "a calculation that gave no result", "of": "the gap in a hybrid that is tuned to an exact condition in this crystal", "method": {"name": "an optimally tuned hybrid, starting from the crystal as relaxed in r²SCAN", "program": "Our DFT code; Quantum ESPRESSO 7.5 and the patched development version 8.0dev_s227 for the tuning; Wannier90 4.0.3", "in_general": "It is a PBE-based variant of Wing et al.'s hybrid (arXiv:2012.03278). Exact exchange has a share 1/ε∞ at long range. At short range it is tuned until removing an electron from a valence Wannier function costs its level's depth. Elements beyond Ni bring spin–orbit coupling. On 16 simple solids' measured cells, ours missed measured gaps by 0.13 eV on average, 0.4 at worst, allowing for omitted zero-point motion. Quantum ESPRESSO gives the energies, Wannier90 the function, pydefect the images' term and our DFT code the bands. Our own scripts find the share and the function's level and spread, and take spin–orbit coupling and off-mesh edges from a simpler hybrid."}, "notes": ["Its times may leave out other runs that it had begun."], "structure": {"origin_choice": 2, "cell": {"a": 8.316, "c": 11.736}, "sites": [["Zn", "8g", 0.25, 0.0302, 0.136], ["Zn", "8g", 0.25, 0.5029, 0.3951], ["Zn", "8g", 0.25, 0.5285, 0.8607], ["As", "4c", 0.75, 0.25, 0.0022], ["As", "4d", 0.25, 0.25, 0.4962], ["As", "8f", 0.002, 0.998, 0.25]], "relaxed_in": "r²SCAN", "starting_structure": "a calculated one from the Materials Project"}, "notes_on_the_results": {"notes": ["The electrons did not reach self-consistency in the tuning's supercell."]}, "run_times": {"this_calculation": ["Quantum ESPRESSO and Wannier90, range-separated hybrid ΔSCF removal energy of a Wannier function, from a neutral and a charged supercell, with its SCF unconverged (reduced cutoffs): 94 min on 16 vCPUs (Intel Xeon).", "Quantum ESPRESSO, PBEsol ground state, unfinished (40 atoms): 12 min on 16 vCPUs (Intel Xeon)."]}}